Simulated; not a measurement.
{"formula": "CaAu2ZnAl", "space_group": "I-4m2", "property": "electric field gradients and quadrupole couplings", "method": {"name": "r²SCAN", "program": "dft", "known_error": "These runs use's own PAW data, which differ from the ground state's."}, "notes": ["The gradients are for atoms at rest. Vzz is the tensor's principal value of largest size. A coupling is the size of eQVzz/h, for the isotope's tabulated quadrupole moment Q (Stone, IAEA, INDC(NDS)-0833, 2021).", "Spin–orbit coupling is left out, which can move the gradients at and beside Au. In our tests it moved some heavy elements' by next to nothing, and Bi's in Bi₂Se₃ by over half."], "caution": "Some of these results are doubtful; see the notes after them.", "values": {"sites": {"Ca": {"Vzz_1e21_V_per_m2": 2.19, "asymmetry": 0.0, "isotope": "43Ca", "quadrupole_coupling_size_MHz": 2.16, "highest_NQR_line_MHz": 0.463}, "Au": {"Vzz_1e21_V_per_m2": -14.1, "asymmetry": 0.51, "Vzz_axis": "along c (towards a neighbouring Au)", "isotope": "197Au", "quadrupole_coupling_size_MHz": 186, "highest_NQR_line_MHz": 96.9}, "Zn": {"Vzz_1e21_V_per_m2": 0.08, "asymmetry": 0.0, "isotope": "67Zn", "quadrupole_coupling_size_MHz": 0.238, "highest_NQR_line_MHz": 0.071}, "Al": {"Vzz_1e21_V_per_m2": -1.04, "asymmetry": 0.0, "isotope": "27Al", "quadrupole_coupling_size_MHz": 3.68, "highest_NQR_line_MHz": 1.1}}}, "structure": {"cell": {"a": 4.131, "c": 11.777}, "sites": [["Ca", "2a", 0, 0, 0], ["Au", "4e", 0, 0, 0.3829], ["Zn", "2c", 0, 0.5, 0.25], ["Al", "2d", 0, 0.5, 0.75]], "relaxed_in": "r²SCAN", "starting_structure": "a calculated one from the Alexandria database"}, "ground_state": {"method": "r²SCAN", "program": "dft", "energy_above_hull_meV_per_atom": 13, "magnetic_order": "none"}, "notes_on_the_results": {"notes": ["By Löwdin's projections in the DFT code, Au's d orbitals hold 9.67 electrons, and dxy + dx²−y² − (dxz + dyz)/2 − dz² is +0.01, with z along the axis of Vzz. These counts move charge from anions to cations, so they compare only between sites with like neighbours, and to about 0.03 electron. A positive imbalance makes Vzz more positive, but uneven p orbitals, which aren't counted, often outweigh it.", "The gradient at Au is less sure than the known error says. Those of linear gold(I) were 11 to 38% too small, and those of square-planar gold(III) up to 1.9 mm/s off, most of all where the measured one is near zero.", "At Ca, Zn and Al, a coarser mesh of k-points may change the gradient by up to a quarter, or by 0.04 × 10²¹ V/m² where it is small."]}, "run_times": {"this_property": ["r²SCAN single point with electric field gradients (5 atoms, 4,000 k-points): 72 s on 4 vCPUs (Intel Xeon).", "r²SCAN single point with electric field gradients on a coarser k-mesh as a check (5 atoms, 1,944 k-points): 30 s on 4 vCPUs (Intel Xeon).", "r²SCAN single point (5 atoms, 864 k-points): 20 s on 4 vCPUs (AMD EPYC).", "Together these used 8.1 vCPU-minutes."]}}